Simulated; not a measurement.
{"formula": "Co3IrSi2", "space_group": "Pmc2_1", "property": "band gap", "method": {"name": "HSE06, without phonons or spin–orbit coupling", "program": "dft", "known_error": "In our tests HSE06 closed several narrow gaps, of up to 0.3 eV, and an optical one of 0.75 eV. A zero can also be false where the real crystal has a lower symmetry."}, "notes": ["The remaining notes are on the crystal's structure and ground state.", "r²SCAN puts the magnetic metals Cr, Fe and Co too low in energy beside many of their compounds, so one that has been made can seem unstable, most of all where that element is among its competing phases.", "r²SCAN can give a metal moments that are too large, or that the real one lacks, and can choose the wrong order."], "caution": "Some of these results are doubtful; see the notes after them.", "values": {"band_gap_eV": 0.0}, "structure": {"cell": {"a": 3.727, "b": 7.026, "c": 5.242}, "sites": [["Co", "2a", 0, 0.0357, 0], ["Co", "2a", 0, 0.309, 0.3847], ["Co", "2b", 0.5, 0.1845, 0.7003], ["Ir", "2b", 0.5, 0.4483, 0.0738], ["Si", "2a", 0, 0.3487, 0.8158], ["Si", "2b", 0.5, 0.1291, 0.2739]], "relaxed_in": "r²SCAN", "starting_structure": "a calculated one from the Alexandria database"}, "ground_state": {"method": "r²SCAN", "program": "dft", "energy_above_hull_meV_per_atom": 39, "band_gap_eV": 0.0, "band_gap_with_spin_orbit_eV": 0.0, "magnetic_order": "antiferromagnetic"}, "notes_on_the_results": {"notes": ["The moments change markedly in HSE06: one on Co is 0.84 μB, against 0.00 μB in r²SCAN.", "In a metal a hybrid usually overstates the moments of d electrons, so the larger moment needn't be the right one."]}, "run_times": {"this_property": ["HSE06 single point with band energies (24 atoms, 54 k-points, bands at 16 k-points, spin-polarised): 3.5 min on 16 vCPUs (AMD EPYC).", "HSE06 single point (24 atoms, 54 k-points, spin-polarised): 2.6 min on 16 vCPUs (AMD EPYC).", "Together these used 99 vCPU-minutes."]}}